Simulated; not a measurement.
{"formula": "La2Zn3InGa4", "space_group": "P-4m2", "property": "electric field gradients and quadrupole couplings", "method": {"name": "r²SCAN", "program": "dft", "known_error": "In our tests on 74 crystals, 83 quadrupole couplings of various elements lay typically 10% from the measured ones, and within 25% four times in five, though small ones can be far off."}, "notes": ["The gradients are for atoms at rest. Vzz is the tensor's principal value of largest size. A coupling is the size of eQVzz/h, for the isotope's tabulated quadrupole moment Q (Stone, IAEA, INDC(NDS)-0833, 2021). A site's number counts its element's sites in the structure's order.", "Spin–orbit coupling is left out, which can move the gradients at and beside In. In our tests it moved some heavy elements' by next to nothing, and Bi's in Bi₂Se₃ by over half."], "caution": "Some of these results are doubtful; see the notes after them.", "values": {"sites": {"La": {"Vzz_1e21_V_per_m2": 5.57, "asymmetry": 0.31, "isotope": "139La", "quadrupole_coupling_size_MHz": 27.7, "highest_NQR_line_MHz": 5.89}, "Zn1": {"Vzz_1e21_V_per_m2": -3.69, "asymmetry": 0.0, "isotope": "67Zn", "quadrupole_coupling_size_MHz": 10.9, "highest_NQR_line_MHz": 3.26}, "Zn2": {"Vzz_1e21_V_per_m2": -0.32, "asymmetry": 0.42, "isotope": "67Zn", "quadrupole_coupling_size_MHz": 0.951, "highest_NQR_line_MHz": 0.276}, "In": {"Vzz_1e21_V_per_m2": -8.33, "asymmetry": 0.0, "isotope": "115In", "quadrupole_coupling_size_MHz": 156, "highest_NQR_line_MHz": 25.9}, "Ga1": {"Vzz_1e21_V_per_m2": -7.82, "asymmetry": 0.0, "Vzz_axis": "along c", "isotope": "69Ga", "quadrupole_coupling_size_MHz": 32.3, "highest_NQR_line_MHz": 16.2}, "Ga2": {"Vzz_1e21_V_per_m2": -8.32, "asymmetry": 0.0, "Vzz_axis": "along c", "isotope": "69Ga", "quadrupole_coupling_size_MHz": 34.4, "highest_NQR_line_MHz": 17.2}, "Ga3": {"Vzz_1e21_V_per_m2": 0.9, "asymmetry": 0.99, "isotope": "69Ga", "quadrupole_coupling_size_MHz": 3.74, "highest_NQR_line_MHz": 2.15}}}, "structure": {"cell": {"a": 4.34, "c": 10.836}, "sites": [["La", "2g", 0, 0.5, 0.2591], ["Zn", "1a", 0, 0, 0], ["Zn", "2g", 0, 0.5, 0.6269], ["In", "1b", 0.5, 0.5, 0], ["Ga", "1c", 0.5, 0.5, 0.5], ["Ga", "1d", 0, 0, 0.5], ["Ga", "2g", 0, 0.5, 0.8524]], "relaxed_in": "r²SCAN", "starting_structure": "a calculated one from the Alexandria database"}, "ground_state": {"method": "r²SCAN", "program": "dft", "energy_above_hull_meV_per_atom": 13, "magnetic_order": "none"}, "notes_on_the_results": {"notes": ["At Ga3, a coarser mesh of k-points changes the gradient by 6%.", "By Löwdin's projections, Ga1's p orbital along the axis of Vzz holds 1.03 electrons, and the two across it 0.79 each on average; Ga2's p orbital along the axis of Vzz holds 1.04 electrons, and the two across it 0.79 each on average; Ga3's p orbital along the axis of Vzz holds 0.80 electrons, and the two across it 0.96 each on average. These counts move charge from anions to cations, so they compare only between sites with like neighbours, and to about 0.03 electron. In our tests such counts followed large changes of a gradient, but not always those of about 10%.", "At La, Zn1, Zn2 and In, a coarser mesh of k-points may change the gradient by up to a quarter, or by 0.04 × 10²¹ V/m² where it is small.", "Where the asymmetry is near 1, Vzz's sign and axis say little."]}, "run_times": {"this_property": ["r²SCAN single point with electric field gradients, 2 runs (10 atoms): 18 s (968 k-points) and 29 s (1,960 k-points) on 16 vCPUs (AMD EPYC).", "r²SCAN single point (10 atoms, 432 k-points): 38 s on 4 vCPUs (AMD EPYC).", "Together these used 15 vCPU-minutes."]}}